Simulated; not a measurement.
{"formula": "BaNi(SO4)2", "space_group": "C2/m", "property": "surface energy and band edges", "of": {"face": "(1 1 0)", "termination": "O, with S at 1.48 Å, O at 1.74 Å and 2 O at 2.05 Å beneath it as cut"}, "method": {"name": "r²SCAN+U (U = 2.4 eV on Ni) on a slab, with HSE06 for the band edges that are marked so", "program": "dft", "known_error": "Magnets with a gap are untested, and on ten faces of other crystals ionisation energies were on average 0.8 eV too low in r²SCAN and 0.4 eV off in HSE06, and up to 1.7 and 1.1 too low. No slab in those tests had a U."}, "notes": ["The slab was started in the crystal's magnetic order, and no other was tried at the face.", "The band edges are the crystal's own, and leave out the face's states in the gap.", "The moments are sizes, for each element's outermost atoms, however deep those lie. Each is within a sphere whose radius is about 0.4 of its atom's shortest bond, so a change in that bond at the face changes the value by that alone.", "The cut isn't flat, but goes round some atoms.", "The cut breaks 10.7 Ba–O (2.74 to 3.11 Å) and 5.4 Ni–O (2.07 Å) bonds per nm², for the two new faces together.", "With a U, the d or f electrons at a face may have several states, and no other was sought.", "The slab is bare and stoichiometric. A learned potential (PET-OMat) chose its cut and starting positions, from which r²SCAN+U relaxed it, with its middle held. A reconstruction may have been missed.", "The remaining notes are on the crystal's structure and ground state.", "In our tests on oxides of divalent Mn or Ni, the gap in r²SCAN with a U was mostly too narrow, by up to 1.8 eV.", "r²SCAN+U can choose the wrong magnetic order, or give one to a crystal that really has none."], "values": {"surface_energy_J_per_m2": 0.68, "ionisation_energy_eV": 9.1, "electron_affinity_eV": 4.63, "ionisation_energy_hse06_eV": 9.89, "electron_affinity_hse06_eV": 4.15, "gap_at_face_eV": 3.09, "filled_surface_states_above_valence_top_eV": 0.88, "empty_surface_states_below_conduction_bottom_eV": 0.52, "tensile_surface_stress_averaged_over_directions_N_per_m": 0.1, "outer_atoms_move_out_from_slab_middle_A": {"O": -0.1}, "moment_within_spheres_of_topmost_atoms_μB": {"Ni": 1.69}, "their_moment_within_spheres_in_the_crystal_μB": {"Ni": 1.74}}, "structure": {"cell": {"a": 8.174, "b": 5.219, "c": 7.735, "beta": 95.56}, "sites": [["Ba", "2a", 0, 0, 0], ["Ni", "2c", 0, 0, 0.5], ["S", "4i", 0.375, 0, 0.7051], ["O", "4i", 0.2444, 0, 0.5641], ["O", "4i", 0.3157, 0, 0.8813], ["O", "8j", 0.02, 0.268, 0.3053]], "relaxed_in": "r²SCAN+U (U = 2.4 eV on Ni)", "starting_structure": "a calculated one from the Alexandria database", "slab": {"atoms": 120, "thickness_A": 22.0, "surface_cell": {"a": 8.79, "b": 9.46, "gamma": 64.1}}}, "ground_state": {"method": "r²SCAN+U", "program": "dft", "energy_above_hull_meV_per_atom": 16, "magnetic_order": "antiferromagnetic"}, "run_times": {"this_property": ["The learned potential PET-OMat, first guess at the structure, which DFT may not use (24 atoms): 9 s on 4 vCPUs (AMD EPYC).", "The learned potential PET-OMat, screening and relaxations of candidate slabs, 4 runs: from 2.5 min (at most 96 atoms, 1 face) to 16 min (at most 96 atoms, 11 faces) on 16 vCPUs (AMD EPYC), summing to 30 min.", "r²SCAN+U relaxation in a fixed cell, 8 runs (4 k-points, spin-polarised, cell with vacuum): from 51 s (72 atoms, 7 steps) to 7.2 min (144 atoms, 7 steps) on 16 vCPUs, summing to 25 min.", "r²SCAN+U single point, 15 runs (spin-polarised): from 13 s (24 atoms, 54 k-points) to 11 min (144 atoms, 9 k-points, cell with vacuum) on 16 vCPUs, summing to 39 min.", "r²SCAN+U single point with band energies, 5 runs (spin-polarised): from 11 s (24 atoms, 32 k-points, bands at 1 k-point) to 27 min (144 atoms, 9 k-points, bands at 17 k-points, cell with vacuum) on 16 vCPUs, summing to 48 min.", "r²SCAN+U single point with band energies (24 atoms, 16 k-points, bands at 1 k-point, spin-polarised): 34 s on 4 vCPUs (Intel Xeon).", "HSE06 single point (24 atoms, 16 k-points, spin-polarised): 44 s on 16 vCPUs (AMD EPYC).", "HSE06 single point, 4 runs (4 k-points, spin-polarised, cell with vacuum): from 3.6 min to 7.8 min (both of those: 72 atoms) on 16 vCPUs, summing to 24 min.", "Together these used 44 vCPU-hours.", "These runs were for 4 cuts of its faces together."]}}